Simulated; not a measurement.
{"formula": "LiSrTa2O6(OH)", "space_group": "Ama2", "property": "relaxed structure and formation energy", "method": {"name": "r²SCAN", "program": "dft", "known_error": "On oxides and halides in our tests, it missed measured formation enthalpies by 0.07 eV per atom and volumes by 1% on average. Its competing phases and elements may have used any of our builds. Put on one zero, their energies agreed within 0.13 meV per atom in nine of ten, but about one magnetic run in fifty ended in another state."}, "notes": ["A learned potential took the relaxation's first steps, and DFT finished it. No distortion of lower symmetry was looked for, except any that an order of spins or orbitals brings, so the crystal may be unstable against one.", "The values with spin–orbit coupling rest on a further run, with no atom moved. All the others leave it out.", "The hull is built from a list of measured and predicted phases of these elements, in the same method. Most of those were relaxed by a learned potential and then loosely by DFT, which in a few left the potential's cell as it was.", "In our tests the cohesive energies of 22 transition metals missed by 0.4 eV per atom on average, and a compound carries its elements' errors in proportion.", "A label such as Ta1 counts that element's sites, in the structure's order.", "Our list of phases has no other structure of this formula, so none was compared.", "The gap in r²SCAN is typically 20 to 30% too narrow, by our tests."], "structure": {"cell": {"a": 5.562, "b": 5.531, "c": 18.736}, "sites": [["Li", "4a", 0, 0, 0], ["Sr", "4b", 0.25, 0.2483, 0.2437], ["Ta", "4b", 0.25, 0.2489, 0.6316], ["Ta", "4b", 0.25, 0.2478, 0.8587], ["O", "4a", 0, 0, 0.1239], ["O", "4a", 0, 0, 0.346], ["O", "4a", 0, 0, 0.6433], ["O", "4a", 0, 0, 0.8323], ["O", "4b", 0.25, 0.2054, 0.9539], ["O", "4b", 0.25, 0.2311, 0.5242], ["O", "4b", 0.25, 0.2863, 0.7351], ["H", "4b", 0.25, 0.0777, 0.4992]], "relaxed_in": "r²SCAN", "before_relaxation": {"source": "a calculated one from the Materials Cloud three-dimensional crystals database, as copied in the data set Massive Atomic Diversity", "space_group": "Ama2", "cell": {"a": 5.563, "b": 5.515, "c": 18.505}, "sites": [["Li", "4a", 0, 0, 0], ["Sr", "4b", 0.25, 0.2485, 0.2432], ["Ta", "4b", 0.25, 0.2484, 0.6305], ["Ta", "4b", 0.25, 0.2484, 0.8578], ["O", "4a", 0, 0, 0.1217], ["O", "4a", 0, 0, 0.3463], ["O", "4a", 0, 0, 0.6444], ["O", "4a", 0, 0, 0.8315], ["O", "4b", 0.25, 0.2072, 0.9551], ["O", "4b", 0.25, 0.2198, 0.5229], ["O", "4b", 0.25, 0.2907, 0.7355], ["H", "4b", 0.25, 0.063, 0.4973]]}}, "values": {"formation_energy_eV_per_atom": -2.873, "energy_above_hull_meV_per_atom": 19, "cohesive_energy_eV_per_atom": 6.33, "band_gap_eV": 2.93, "gap_is_direct": true, "least_direct_gap_eV": 2.93, "density_g_per_cm3": 6.56, "volume_Å3_per_atom": 12.01, "magnetic_order": "none", "formation_energy_with_spin_orbit_eV_per_atom": -2.87, "band_gap_with_spin_orbit_eV": 2.91, "least_direct_gap_with_spin_orbit_eV": 2.91, "dimensions_of_bonding": 3, "is_polar": true, "nearest_neighbours_Å": {"O–H": 0.97, "Ta–O": 1.8, "Li–O": 1.99, "Sr–O": 2.56}, "neighbours": {"Li": "5 O (2 at 1.99, 2 at 2.09 and 1 at 2.32 Å) [LiO₅ trigonal bipyramid]", "Sr": "12 O at 2.56 to 2.98 Å [SrO₁₂ cuboctahedron]", "Ta1": "6 O (1 at 1.95, 4 at 1.97 and 1 at 2.02 Å) [TaO₆ octahedron, angles 88 to 94°]", "Ta2": "6 O (5 at 1.80 to 2.01 and 1 at 2.33 Å) [TaO₆ octahedron, uneven bonds, angles 79 to 102°]", "O1": "2 Ta at 1.97 Å (172° apart), 1 Li at 2.32 Å and 2 Sr at 2.98 Å", "O2, O3 and O4": "2 Ta at 1.97 to 2.01 Å (152 to 167° apart) and 2 Sr at 2.57 to 2.74 Å", "O5": "1 Ta at 1.80 Å and 2 Li at 1.99 Å", "O6": "1 H at 0.97 Å, 1 Ta at 2.02 Å and 2 Li at 2.09 Å", "O7": "2 Ta at 1.95 and 2.33 Å (169° apart) and 4 Sr (1 at 2.56, 2 at 2.79 and 1 at 2.98 Å)", "H": "1 O at 0.97 Å, facing 1 O at 2.23 Å (O–H···O 174°)"}, "shortest_distances_of_other_pairs_Å": {"Li–Li": 2.78, "Li–Ta": 3.15, "Sr–Ta": 3.47, "Ta–Ta": 3.91, "Sr–Sr": 3.91}, "lowest_mixture_of_other_formulas": [{"formula": "SrTa2O6", "space_group": "Pnma", "share_of_atoms": 0.458, "formation_energy_eV_per_atom": -3.296, "structure_is_from": "the Materials Project"}, {"formula": "Li2SrTa2O7", "space_group": "Cmcm", "share_of_atoms": 0.333, "formation_energy_eV_per_atom": -3.05, "structure_is_from": "the Materials Project"}, {"formula": "Sr(OH)2·8H2O", "space_group": "P4/ncc", "share_of_atoms": 0.134, "formation_energy_eV_per_atom": -1.22, "structure_is_from": "the Materials Project"}, {"formula": "Li3TaO4", "space_group": "C2/c", "share_of_atoms": 0.074, "formation_energy_eV_per_atom": -2.71, "structure_is_from": "the Materials Project"}], "energy_above_that_mixture_meV_per_atom": 19}, "notes_on_the_results": {"notes": ["Through its 5 O, Li shares edges with 2 Li and 2 Ta, and corners with 2 Sr and 2 Ta. Through its 12 O, Sr shares faces with 4 Sr and 8 Ta, and corners with 2 Li and 4 Sr. Through its 6 O, Ta1 shares faces with 4 Sr, edges with 2 Li, and corners with 5 Ta (Ta–O–Ta 167 to 172°). Through its 6 O, Ta2 shares faces with 4 Sr, and corners with 2 Li and 5 Ta (Ta–O–Ta 152 to 169°).", "The formation energy is relative to bcc Li, fcc Sr (ferromagnetic in r²SCAN, unlike the real metal; the moments lower that metal by about 8 meV per Sr atom), bcc Ta, O₂ molecules and H₂ molecules.", "No moments survive from a start with parallel spins.", "The band gap is direct, at Γ."]}, "run_times": {"relaxation_and_ground_state": ["The learned potential PET-MAD, first guess at the structure, which DFT may not use (24 atoms): 15 s on 4 vCPUs (Intel Xeon).", "r²SCAN single point, 2 runs (24 atoms): 13 s (24 k-points) and 47 s (36 k-points, spin-polarised) on 4 vCPUs (AMD EPYC).", "r²SCAN single point (24 atoms, 189 k-points): 13 s on 16 vCPUs (AMD EPYC).", "r²SCAN relaxation (24 atoms, 36 k-points, 8 steps): 13 s on 16 vCPUs (AMD EPYC).", "r²SCAN single point with band energies (24 atoms, 36 k-points, bands at 72 k-points): 17 s on 16 vCPUs (AMD EPYC).", "r²SCAN single point with band energies (24 atoms, 36 k-points, bands at 5 k-points): 16 s on 4 vCPUs (AMD EPYC).", "r²SCAN+SOC single point with band energies (24 atoms, 24 k-points, bands at 10 k-points): 22 s on 16 vCPUs (AMD EPYC).", "Together these used 23 vCPU-minutes."]}}